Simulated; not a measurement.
{"formula": "Sr2NiP", "space_group": "R3m", "property": "one free layer's structure and bands, and the energy to peel it off the crystal", "method": {"name": "r²SCAN+rVV10", "program": "dft", "known_error": "Layers with moments or a Hubbard U are all but untested against measurement, and in our tests of r²SCAN+rVV10 on others its exfoliation energies lay within the wide scatter of measurements for three crystals and 35% under the one measurement for a fourth, and of gapless layers only graphene has been compared, whose work function it put 0.3 eV too low."}, "notes": ["The layer's values leave out spin–orbit coupling.", "r²SCAN can give a metal moments that the real one lacks, so the layer's may be false, and so may the bands that it has with them.", "The layer was relaxed with about 14 Å of vacuum between its images, keeping its symmetry, and wasn't tested for distortions or unstable vibrations. Its cell is converged to about 0.3% by its stress, with any steps made between relaxations in fixed cells.", "The space group and the ground state are the bulk crystal's, as are the sizes of the errors in the later notes, though their warnings about the method hold for the layer too."], "caution": "Some of these results are doubtful; see the notes after them.", "values": {"exfoliation_energy_meV_per_Å2": 64.1, "exfoliation_energy_meV_per_atom": 225, "layer_band_gap_eV": 0.0, "layer_states_at_fermi_level_per_eV_per_atom": 0.65, "layer_work_function_eV": 3.26, "layer_magnetic_order": "ferromagnetic", "layer_net_moment_μB_per_formula_unit": 1.14, "layer_thickness_between_outermost_nuclei_Å": 3.92, "layer_strain_when_freed_percent": 0.9, "layer_spacing_in_the_crystal_Å": 7.98, "shortest_contact_between_layers_Å": 4.56}, "structure": {"free_layer": {"layer_group_in_its_standard_setting": "p-6m2", "cell": {"a": 4.063, "b": 4.063, "gamma": 120.0}, "columns": ["element", "x", "y", "height_Å"], "atoms": [["Sr", 0.0, 0.0, -1.961], ["Sr", 0.0, 0.0, 1.961], ["Ni", 0.3333, 0.6667, 0.0], ["P", 0.6667, 0.3333, 0.0]], "relaxed_in": "r²SCAN+rVV10"}, "bulk_crystal": {"cell": {"a": 4.027, "c": 23.928}, "sites": [["Sr", "3a", 0, 0, 0], ["Sr", "3a", 0, 0, 0.1694], ["Ni", "3a", 0, 0, 0.4179], ["P", "3a", 0, 0, 0.7515]], "relaxed_in": "r²SCAN+rVV10", "starting_structure": "a calculated one from the Alexandria database"}}, "ground_state": {"method": "r²SCAN+rVV10", "program": "dft", "energy_above_hull_meV_per_atom": 64, "magnetic_order": "none"}, "notes_on_the_results": {"notes": ["Those differ slightly, which adds to the error of any difference between the runs, and can by itself fail a check.", "Unlike the crystal, the free layer has moments, from a start with parallel spins, which alone was tried.", "The shortest contact between the crystal's layers is Sr–Sr, which may be partly a chemical bond, unlike those in the van der Waals crystals of our tests."]}, "run_times": {"this_property": ["r²SCAN+rVV10 single point (4 atoms, 1,764 k-points): 43 s on 4 vCPUs (AMD EPYC).", "r²SCAN+rVV10 single point (4 atoms, 1,764 k-points): 26 s on 16 vCPUs (AMD EPYC).", "r²SCAN+rVV10 single point, 4 runs (4 atoms, 196 k-points, cell with vacuum): from 20 s to 97 s (spin-polarised) on 4 vCPUs (AMD EPYC), summing to 4.5 min.", "r²SCAN+rVV10 relaxation in a fixed cell, 3 runs (4 atoms, 196 k-points, spin-polarised, cell with vacuum): from 59 s (3 steps) to 69 s (4 steps) on 16 vCPUs (AMD EPYC), summing to 3.2 min.", "r²SCAN+rVV10 single point with band energies (4 atoms, 196 k-points, bands at 96 k-points, spin-polarised, cell with vacuum): 45 s on 16 vCPUs (AMD EPYC).", "Together these used 91 vCPU-minutes."]}}